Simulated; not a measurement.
{"formula": "Y9In3C2", "space_group": "P-3m1", "property": "Bader charges", "method": {"name": "r²SCAN, with Bader's analysis of the density", "program": "our DFT code", "known_error": "In our tests on over 100 crystals, our DFT code's and VASP's mean charges of an element differed by 0.01 e in the median, and by about 0.3 e at most, in perchlorates, where our DFT code's match a calculation with all the electrons."}, "notes": ["Sites are numbered by element in the order of the structure's list, and are given only where an element's atoms differ by 0.05 e or more.", "A Bader charge is not an oxidation state: in a salt it's usually smaller, and in an alloy it also counts how the atoms share the space.", "Our own script averages the atoms' charges, and gives any maximum of the density on a bond between two like atoms of a non-metal or metalloid to those atoms.", "Electrons between the atoms, as in an electride, count as an atom's unless the density has a maximum there."], "structure": {"cell": {"a": 6.94, "c": 8.508}, "sites": [["Y", "3e", 0.5, 0, 0], ["Y", "6i", 0.1704, 0.8296, 0.3287], ["In", "1a", 0, 0, 0], ["In", "2d", "1/3", "2/3", 0.6663], ["C", "2d", "1/3", "2/3", 0.1718]], "relaxed_in": "r²SCAN", "starting_structure": "a calculated one from the Alexandria database"}, "values": {"mean_charges_e": {"Y": 1.41, "In": -2.4, "C": -2.42}, "charges_of_unlike_sites_e": {"Y1": 1.53, "Y2": 1.35}, "mean_basin_volumes_Å3": {"Y": 19.0, "In": 46.7, "C": 19.1}, "electrons_outside_the_atoms_per_formula_unit": 0.63}, "ground_state": {"method": "r²SCAN", "program": "our DFT code", "energy_above_hull_meV_per_atom": 1, "magnetic_order": "none"}, "notes_on_the_results": {"notes": ["The density has maxima away from the nuclei, whose 0.63 electrons per formula unit belong to no atom."]}, "run_times": {"this_property": ["Our DFT code, r²SCAN single point with Bader charges (14 atoms, 288 k-points): 12 s on 16 vCPUs (AMD EPYC)."]}}